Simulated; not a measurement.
{"formula": "C15H9NO2", "space_group": "P-1", "property": "refractive index and optical absorption", "method": {"name": "r²SCAN+rVV10 by independent particles, moved to HSE06's gap, without excitons, local fields, phonons or spin–orbit coupling", "program": "dft", "known_error": "In our tests on three crystals of molecules or rare-gas atoms the refractive index was 6 to 9% too high, partly because their relaxed cells are denser than the measured ones."}, "notes": ["Local fields, which are strong in a molecule or a molecular ion, would lower the index most along its bonds, and can halve the birefringence, though they hardly changed a carbonate's.", "The onsets rest on HSE06's gap, which is too narrow in such crystals, and leave out excitons, which lower a real edge and so take back much of that error, or reverse it. In our two tests, that gap lay 0.3 and 0.4 eV above the measured edge of absorption.", "Coordinates of k are in the reciprocal axes of the conventional cell."], "caution": "Some of these results are doubtful; see the notes after them.", "structure": {"cell": {"a": 3.652, "b": 11.955, "c": 12.95, "alpha": 115.26, "beta": 92.2, "gamma": 94.83}, "sites": [["C", "2i", 0.0126, 0.4397, 0.1286], ["C", "2i", 0.0183, 0.3355, 0.2529], ["C", "2i", 0.0799, 0.3373, 0.1483], ["C", "2i", 0.1134, 0.563, 0.6613], ["C", "2i", 0.1214, 0.4573, 0.7861], ["C", "2i", 0.1804, 0.4596, 0.6796], ["C", "2i", 0.3147, 0.2607, 0.7383], ["C", "2i", 0.3243, 0.3536, 0.5904], ["C", "2i", 0.3272, 0.0343, 0.6812], ["C", "2i", 0.3785, 0.1571, 0.7662], ["C", "2i", 0.3913, 0.9369, 0.7083], ["C", "2i", 0.4336, 0.9164, 0.0953], ["C", "2i", 0.4413, 0.2552, 0.6276], ["C", "2i", 0.4873, 0.0383, 0.1802], ["C", "2i", 0.5027, 0.819, 0.1217], ["H", "2i", 0.0643, 0.4409, 0.0471], ["H", "2i", 0.0719, 0.2561, 0.2686], ["H", "2i", 0.1716, 0.564, 0.5804], ["H", "2i", 0.1829, 0.2586, 0.0807], ["H", "2i", 0.2324, 0.0147, 0.5944], ["H", "2i", 0.3319, 0.8979, 0.0091], ["H", "2i", 0.3537, 0.8424, 0.6414], ["H", "2i", 0.4553, 0.7233, 0.0577], ["H", "2i", 0.431, 0.1142, 0.1592], ["O", "2i", 0.3432, 0.8157, 0.4265], ["O", "2i", 0.3635, 0.3405, 0.4931], ["N", "2i", 0.1831, 0.3584, 0.8119]], "relaxed_in": "r²SCAN+rVV10", "starting_structure": "a measured one from the Crystallography Open Database"}, "values": {"refractive_index_at_long_wavelengths": 2.04, "electronic_permittivity": 4.17, "refractive_index_at_589_nm": 1.96, "refractive_index_at_589_nm_by_polarisation": {"at 21° from a": 1.64, "at 13° from b": 2.12, "at 35° from c": 2.15}, "birefringence_at_long_wavelengths": 0.743, "birefringence_at_589_nm": 0.504, "abbe_number": null, "onset_of_direct_absorption_at_1_per_μm_eV": 1.63, "onset_above_band_gap_eV": 0.0, "onset_of_direct_absorption_at_10_per_μm_eV": 2.63, "direct_absorption_at_589_nm_per_μm": 6.7, "efficiency_of_an_ideal_solar_cell_0.5_μm_thick_by_direct_absorption_percent": 29.9}, "ground_state": {"method": "r²SCAN+rVV10", "program": "dft", "energy_above_hull_meV_per_atom": 269, "magnetic_order": "none"}, "notes_on_the_results": {"notes": ["Every transition is moved up by 0.65 eV, which makes the least direct gap 1.63 eV, as in HSE06. That is also its band gap.", "The transition across r²SCAN+rVV10's least direct gap, at the zone-boundary point k = (0, 0, 0.5), is forbidden or nearly so: its Kane energy 2|p|²/m is under 0.01 eV. The first transition at that point whose mean Kane energy is 1 eV or more lies 2.32 eV higher.", "Some polarisation reaches 1 per μm at 1.63 eV, and at 1.76 eV all of them do, a spread of 0.13 eV. The first polarisation lies at 20° from b and the last at 26° from c, 85° apart.", "Up to 9 eV, the mean ε₂, smoothed by 0.1 eV, has 6 peaks, of which the lowest in energy and the most prominent are 1.9 at 1.8 eV, 2.1 at 3.0 eV, 3.0 at 4.5 eV and 5.6 at 6.1 eV.", "Light of 589 nm lies above the direct gap, so the index there is the real part of a complex one, which we haven't tested and which can change fast with the wavelength. The mean index rises by 0.0450 from 656 to 486 nm, for an Abbe number of 21.5, which doesn't count, since the crystal absorbs at or near those wavelengths.", "Sunlight (AM1.5G) offers 24.5 mA/cm² above the band gap of 1.63 eV, of which a film 500 nm thick on a mirror, with no reflection at its front, absorbs 24.3. With only the radiative loss of a perfect absorber with that gap, a film's efficiency would be 29.9%.", "The remaining notes are on the crystal's structure and ground state.", "Its volume ends 8% smaller than in the measured structure from which it began. The calculation leaves out thermal and zero-point expansion.", "In our tests on crystals of molecules, so narrow a gap in r²SCAN+rVV10 was typically 25 to 40% narrower than HSE06's, which may itself be too narrow."]}, "run_times": {"this_property": ["HSE06 single point with band energies (54 atoms, 32 k-points, bands at 4 k-points): 39 s on 32 vCPUs (AMD EPYC).", "r²SCAN+rVV10 single point with independent-particle optics (54 atoms, 84 k-points, 42-point k-mesh for the optics, 212 bands, k·p interpolation between the k-points): 46 s on 16 vCPUs (AMD EPYC).", "r²SCAN+rVV10 single point with independent-particle optics (54 atoms, 84 k-points, 1 k-point for the optics, 64 empty bands): 45 s on 16 vCPUs (AMD EPYC).", "Together these used 45 vCPU-minutes."]}}